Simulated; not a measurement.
{"formula": "Na3CeBr6", "space_group": "C2", "property": "Bader charges", "method": {"name": "r²SCAN+U (U = 1 eV on Ce), with Bader's analysis of the density", "program": "our DFT code", "known_error": "In our tests on over 100 crystals, our DFT code's and VASP's mean charges of an element differed by 0.01 e in the median, and by about 0.3 e at most, in perchlorates, where our DFT code's match a calculation with all the electrons."}, "notes": ["A Bader charge is not an oxidation state: in a salt it's usually smaller, and in an alloy it also counts how the atoms share the space.", "Our own script averages the atoms' charges, and gives any maximum of the density on a bond between two like atoms of a non-metal or metalloid to those atoms.", "The remaining notes are on the crystal's structure and ground state.", "In our tests on UO₂, CeO₂ and CeF₃, the gap in r²SCAN+U was about 1 to 3 eV too narrow (against the measured gaps in Chen and Kaltsoyannis, J. Phys. Chem. C 126, 11426, 2022; Lukens et al., Chemical Science, 2023; and Itoh et al., Journal of Luminescence, 2009).", "r²SCAN+U can choose the wrong magnetic order, or give one to a crystal that really has none."], "caution": "The crystal's structure or ground state is in some doubt; see the notes after the results.", "values": {"mean_charges_e": {"Na": 0.88, "Ce": 1.99, "Br": -0.77}, "mean_basin_volumes_Å3": {"Na": 9.8, "Ce": 20.9, "Br": 44.4}}, "structure": {"cell": {"a": 7.451, "b": 12.82, "c": 7.299, "beta": 110.41}, "sites": [["Na", "2a", 0, 0, 0], ["Na", "2a", 0, 0.3315, 0], ["Na", "2b", 0, 0.8365, 0.5], ["Ce", "2a", 0, 0.6621, 0], ["Br", "4c", 0.2347, 0.8276, 0.2427], ["Br", "4c", 0.2438, 0.6703, 0.7616], ["Br", "4c", 0.2488, 0.4973, 0.2344]], "relaxed_in": "r²SCAN+U (U = 1 eV on Ce)", "starting_structure": "a calculated one, made by putting other elements into a structure from the Materials Project or the Crystallography Open Database and relaxing it with the learned potential PET-OMat"}, "ground_state": {"method": "r²SCAN+U", "program": "our DFT code", "energy_above_hull_meV_per_atom": 18, "magnetic_order": "ferromagnetic", "kind_of_order_is_decided_in_this_method": false}, "notes_on_the_results": {"notes": ["The basins leave out 3% of the cell, where the density is under 0.001 electrons per bohr³.", "The remaining notes are on the crystal's structure and ground state.", "The magnetic order is undecided, since the lowest states are too close to rank with confidence. The spins lie 7.3 Å or more apart and hardly couple, so they would be paramagnetic at all but the lowest temperatures."]}, "run_times": {"this_property": ["Our DFT code, r²SCAN+U single point with Bader charges (10 atoms, 120 k-points, spin-polarised): 38 s on 16 vCPUs (AMD EPYC)."]}}